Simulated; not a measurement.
{"formula": "C4H4N4O", "space_group": "P2_1/c", "property": "orbital make-up of the electronic states", "method": {"name": "r²SCAN+rVV10, with Löwdin's projections of the states", "program": "our DFT code", "known_error": "In our tests on 61 crystals, our DFT code and VASP agreed within 0.05 eV on a centre and 1 point on a share nine times in ten, but another choice of orbitals often changes a share by 10 to 60% of itself, and typically moves a centre by 0.1 eV, or by 0.3 for an early metal's d and 0.7 for a metal's p."}, "notes": ["Our DFT code projects the states on free atoms' orbitals, made orthogonal by Löwdin's method, and our own script averages over energy, so counts and shares are approximate.", "A shell's centre is the mean energy of the middle 80% of its filled states, over all its element's atoms, and its marks are the means around their 10% and 90% points. Its count includes its share of the bonds, so a formally empty shell has one too.", "What a shell has below the lowest energy that is counted, as in the 2s bands of N, O and F, is left out, so its count can be short.", "Energies are from the valence-band top, and states are counted down to −12 eV. A shell may have gaps between its marks, so its centre is a mean and needn't be a level. Weight in a distant band can pull a mark far out, and the centre too.", "The shares of the highest filled and the lowest empty state are means over any states that are degenerate with them. Those within 0.3 eV can differ, since a flatter band nearby can outweigh that state.", "The rest of the states lies in shells that aren't named, such as most elements' outer s, or in no orbital, as between the atoms.", "The remaining notes are on the crystal's structure and ground state.", "In a crystal of molecules, the gap in r²SCAN+rVV10 was typically 35 to 45% narrower than by G₀W₀ in our tests."], "values": {"filled_shells": {"C 2p": {"electrons_per_atom": 2.6, "centre_eV": -5.62, "lower_mark_eV": -9.5, "upper_mark_eV": -2.6}, "H 1s": {"electrons_per_atom": 0.6, "centre_eV": -5.93, "lower_mark_eV": -8.5, "upper_mark_eV": -2.4}, "O 2p": {"electrons_per_atom": 4.4, "centre_eV": -3.64, "lower_mark_eV": -8.1, "upper_mark_eV": -0.1}, "N 2p": {"electrons_per_atom": 3.1, "centre_eV": -3.96, "lower_mark_eV": -8.1, "upper_mark_eV": -1.6}}, "shares_within_0.3_eV_of_the_valence_band_top_percent": {"O 2p": 58, "N 2p": 24, "C 2p": 4, "the rest": 13}, "shares_within_0.3_eV_of_the_conduction_band_bottom_percent": {"N 2p": 66, "O 2p": 26, "C 2p": 2, "H 1s": 2, "the rest": 4}, "shares_of_the_highest_filled_state_percent": {"O 2p": 59, "N 2p": 24, "C 2p": 4, "the rest": 13}, "shares_of_the_lowest_empty_state_percent": {"N 2p": 65, "O 2p": 26, "C 2p": 2, "H 1s": 2, "the rest": 5}}, "structure": {"cell": {"a": 6.265, "b": 8.694, "c": 10.675, "beta": 106.89}, "sites": [["C", "4e", 0.1175, 0.2111, 0.4065], ["C", "4e", 0.1294, 0.2054, 0.0268], ["C", "4e", 0.2868, 0.7216, 0.7133], ["C", "4e", 0.3336, 0.6935, 0.853], ["H", "4e", 0.1904, 0.2171, 0.8451], ["H", "4e", 0.2161, 0.1057, 0.4299], ["H", "4e", 0.2401, 0.6132, 0.6608], ["H", "4e", 0.4378, 0.7344, 0.1948], ["O", "4e", 0.3301, 0.0128, 0.7594], ["N", "4e", 0.1085, 0.667, 0.1642], ["N", "4e", 0.1416, 0.1364, 0.1208], ["N", "4e", 0.1427, 0.519, 0.1891], ["N", "4e", 0.3731, 0.6678, 0.9634]], "relaxed_in": "r²SCAN+rVV10", "starting_structure": "a measured one from the Crystallography Open Database"}, "ground_state": {"method": "r²SCAN+rVV10", "program": "our DFT code", "energy_above_hull_meV_per_atom": 506, "magnetic_order": "none"}, "notes_on_the_results": {"notes": ["The remaining notes are on the crystal's structure and ground state.", "Its volume ends 9% smaller than in the measured structure from which it began. The calculation leaves out thermal and zero-point expansion."]}, "run_times": {"this_property": ["Our DFT code, r²SCAN+rVV10 single point with density of states (52 atoms, 45 k-points, 420-point k-mesh for the density of states): 1.8 min on 16 vCPUs (Intel Xeon)."]}}